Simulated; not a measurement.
{"formula": "Pb3Bi2S6", "space_group": "Cmcm", "property": "a first look at the mean thermal expansion and, from orthorhombic up, each axis's", "method": {"name": "quasi-harmonic phonons in a learned potential, starting from the crystal as relaxed in r²SCAN+rVV10", "program": "the learned potential PET-OMat", "settings": {"potential": "PET-OMat"}, "in_general": "The potential, not DFT, relaxes the crystal, whose phonons are calculated with it pulled and pushed. Grüneisen's relation gives the expansion, at the volume of 0 K. A potential's phonons can change erratically with strain. Which axis expands most is often wrong. The potential gives the forces and stresses. Our own scripts relax the crystal and take its compliance and force constants by finite differences, phonopy interpolates those, and the scripts sum over the modes.", "caveats": ["The real crystal has Pb and Bi mixed almost equally on two sites. This is an ordered model of it, with Bi on the one that it seems to prefer."]}, "caution": "Some of these results are doubtful; see the notes after them.", "structure": {"cell": {"a": 4.088, "b": 13.392, "c": 20.708}, "sites": [["Pb", "4c", 0, 0.1831, 0.25], ["Bi", "8f", 0, 0.084, 0.6332], ["Pb", "8f", 0, 0.3567, 0.5468], ["S", "4a", 0, 0, 0], ["S", "4c", 0, 0.8298, 0.25], ["S", "8f", 0, 0.2736, 0.1051], ["S", "8f", 0, 0.4505, 0.6644]], "relaxed_in": "r²SCAN+rVV10", "starting_structure": "a guess, made by exchanging Pb and Bi on two sites of an entry of the Crystallography Open Database"}, "values": {"mean_linear_thermal_expansion_at_300_K_by_a_learned_potential_in_10⁻⁶/K": null, "mean_linear_thermal_expansion_from_300_to_1000_K_by_a_learned_potential_in_10⁻⁶/K": null, "mean_Grüneisen_parameter_at_300_K_by_a_learned_potential": null, "thermal_pressure_coefficient_at_300_K_by_a_learned_potential_in_MPa/K": null, "Reuss_bulk_modulus_at_300_K_by_a_learned_potential_in_GPa": null, "heat_capacity_at_constant_pressure_at_300_K_by_a_learned_potential_in_J/(K·mol_of_atoms)": null, "thermal_expansion_along_a_at_300_K_by_a_learned_potential_in_10⁻⁶/K": null, "thermal_expansion_along_b_at_300_K_by_a_learned_potential_in_10⁻⁶/K": null, "thermal_expansion_along_c_at_300_K_by_a_learned_potential_in_10⁻⁶/K": null}, "notes_on_the_results": {"notes": ["Thermal expansion, quasi-harmonic to first order, in the learned potential PET-OMat, which learned PBE: not settled, since on a structure that the potential relaxed and DFT didn't, the crystal's phonons, averaged over its pulls and pushes, have an imaginary mode of 39i cm⁻¹ at q = (0.03, 0.94, 0.12), which has 66% of its kinetic energy on Pb. It may be unstable, or turn so under a slight strain, but a potential can also invent such a mode. Here q is in the reciprocal axes of the conventional cell."]}, "run_times": {"this_calculation": ["The learned potential PET-OMat, relaxation (22 atoms): 13 s on 4 vCPUs (AMD EPYC).", "The learned potential PET-OMat, relaxation, and quasi-harmonic phonons in supercells (22-atom unit cell): 6.6 min on 4 vCPUs (AMD EPYC).", "Together these used 27 vCPU-minutes."]}}